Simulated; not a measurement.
{"formula": "La2Rh4CuP3", "space_group": "P-4m2", "property": "plasma frequency and Fermi velocity", "method": {"name": "r²SCAN", "program": "The DFT code and BoltzTraP2 26.3.1", "known_error": "In our tests on 28 metals, its plasma frequencies missed the measured ones by 13% in the median and were mostly too high, most of all in the magnets Fe and FeSn, at 1.7 and 2.6 times the measured."}, "notes": ["BoltzTraP2 interpolated the bands from 312 irreducible k-points. The sums over the Fermi surface are at 300 K, without spin–orbit coupling. The plasma frequency is Drude's, unscreened. All electrons are taken to have one mean free path λ, which isn't calculated. Correlations that make electrons heavier are left out."], "structure": {"cell": {"a": 4.141, "c": 9.861}, "sites": [["La", "2g", 0, 0.5, 0.2587], ["Rh", "1a", 0, 0, 0], ["Rh", "1b", 0.5, 0.5, 0], ["Rh", "2g", 0, 0.5, 0.6298], ["Cu", "1c", 0.5, 0.5, 0.5], ["P", "1d", 0, 0, 0.5], ["P", "2g", 0, 0.5, 0.8656]], "relaxed_in": "r²SCAN", "starting_structure": "a calculated one from the Alexandria database"}, "values": {"plasma_frequency_eV": 3.05, "rms_fermi_velocity_1e5_m_per_s": 3.83, "resistivity_times_mean_free_path_1e-16_ohm_m2": 21.7, "lowest_plasma_frequency_eV": 1.98, "highest_plasma_frequency_eV": 3.46, "resistivity_times_mean_free_path_along_best_axis_1e-16_ohm_m2": 16.6, "resistivity_times_mean_free_path_along_worst_axis_1e-16_ohm_m2": 56.2}, "ground_state": {"method": "r²SCAN", "program": "dft", "energy_above_hull_meV_per_atom": 50, "magnetic_order": "none"}, "notes_on_the_results": {"notes": ["The plasma frequency is 3.46 eV in the ab plane and 1.98 along c, with a root mean square of 3.05. On their own k-mesh, these sums have 0.41 states per eV and atom at the Fermi level.", "The resistivity times λ is 16.6 × 10⁻¹⁶ Ω m² in the ab plane and 56.2 along c, with a harmonic mean of 21.7."]}, "run_times": {"this_property": ["r²SCAN single point with band energies (10 atoms, 256 k-points, bands at 56 k-points): 23 s on 4 vCPUs (AMD EPYC).", "r²SCAN single point with band energies, 4 runs (10 atoms, 256 k-points): from 12 s (bands at 126 k-points) to 27 s (bands at 320 k-points) on 16 vCPUs (AMD EPYC), summing to 78 s.", "BoltzTraP2, band interpolation and Boltzmann transport, 3 runs (10 atoms, 7 bands): from 3 s (56 irreducible k-points) to 3 s (312 irreducible k-points) on 4 vCPUs (Intel Xeon), summing to 9 s.", "Together these used 23 vCPU-minutes."]}}